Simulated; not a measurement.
{"formula": "Hf2Ni5P3", "space_group": "Cmc2_1", "property": "relaxed structure and formation energy", "method": {"name": "r²SCAN", "program": "dft", "known_error": "On compounds other than oxides and halides in our tests, it missed measured formation enthalpies by 0.06 eV per atom and volumes by 1.6% on average. Its competing phases and elements may have used any of our builds. Put on one zero, their energies agreed within 0.13 meV per atom in nine of ten, but about one magnetic run in fifty ended in another state."}, "notes": ["A learned potential took the relaxation's first steps, and DFT finished it. No distortion of lower symmetry was looked for, except any that an order of spins or orbitals brings, so the crystal may be unstable against one.", "The values with spin–orbit coupling rest on a further run, with no atom moved. All the others leave it out.", "The hull is built from a list of measured and predicted phases of these elements, in the same method. Most of those were relaxed by a learned potential and then loosely by DFT, which in a few left the potential's cell as it was.", "In our tests the cohesive energies of 22 transition metals missed by 0.4 eV per atom on average, and a compound carries its elements' errors in proportion.", "The states at the Fermi level are averaged over about 0.1 eV.", "A label such as Hf1 counts that element's sites, in the structure's order.", "The formation energy is relative to hcp Hf, ferromagnetic fcc Ni and black P (measured enthalpies usually start from red P or else from white P, which lies higher).", "Our list of phases has no other structure of this formula, so none was compared."], "structure": {"cell": {"a": 3.718, "b": 21.992, "c": 6.199}, "sites": [["Hf", "4a", 0, 0.0239, 0], ["Hf", "4a", 0, 0.3239, 0.0252], ["Ni", "4a", 0, 0.0948, 0.3828], ["Ni", "4a", 0, 0.2109, 0.2405], ["Ni", "4a", 0, 0.21, 0.8407], ["Ni", "4a", 0, 0.3727, 0.5314], ["Ni", "4a", 0, 0.4431, 0.1684], ["P", "4a", 0, 0.1133, 0.7483], ["P", "4a", 0, 0.2688, 0.5415], ["P", "4a", 0, 0.4533, 0.7859]], "relaxed_in": "r²SCAN", "before_relaxation": {"source": "a calculated one from the Alexandria database", "space_group": "Cmc2_1", "cell": {"a": 3.742, "b": 22.161, "c": 6.236}, "sites": [["Hf", "4a", 0, 0.0238, 0], ["Hf", "4a", 0, 0.3239, 0.0266], ["Ni", "4a", 0, 0.0951, 0.3812], ["Ni", "4a", 0, 0.2099, 0.2398], ["Ni", "4a", 0, 0.21, 0.8398], ["Ni", "4a", 0, 0.3727, 0.5315], ["Ni", "4a", 0, 0.4431, 0.1694], ["P", "4a", 0, 0.1133, 0.7485], ["P", "4a", 0, 0.2684, 0.5402], ["P", "4a", 0, 0.4539, 0.786]]}}, "values": {"formation_energy_eV_per_atom": -0.838, "energy_above_hull_meV_per_atom": 79, "cohesive_energy_eV_per_atom": 5.45, "band_gap_eV": 0.0, "states_at_fermi_level_per_eV_per_atom": 0.4, "unenhanced_sommerfeld_coefficient_mJ_per_K2_per_mol_of_atoms": 0.94, "density_g_per_cm3": 9.74, "volume_Å3_per_atom": 12.67, "magnetic_order": "none", "formation_energy_with_spin_orbit_eV_per_atom": -0.837, "band_gap_with_spin_orbit_eV": 0.0, "states_at_fermi_level_with_spin_orbit_per_eV_per_atom": 0.4, "dimensions_of_bonding": 3, "is_polar": true, "nearest_neighbours_Å": {"Ni–P": 2.2, "Hf–P": 2.51, "Hf–Ni": 2.68}, "neighbours": {"Hf1": "5 P (1 at 2.51, 2 at 2.62 and 2 at 2.76 Å), 8 Ni at 2.71 to 2.94 Å and 2 Hf at 3.27 Å [1 more P at 3.39 Å]", "Hf2": "11 Ni (9 at 2.68 to 2.82 and 2 at 3.24 to 3.32 Å) and 4 P (2 at 2.70 and 2 at 2.76 Å) [2 more P at 3.21 to 3.23 Å]", "Ni1": "3 P (2 at 2.22 and 1 at 2.30 Å), 5 Ni (3 at 2.70 and 2 at 2.95 Å) and 4 Hf (1 at 2.71, 2 at 2.73 and 1 at 2.84 Å)", "Ni2": "3 P (1 at 2.26 and 2 at 2.28 Å), 6 Ni at 2.48 to 2.92 Å and 3 Hf (2 at 2.68 and 1 at 2.82 Å)", "Ni3": "4 P (1 at 2.20, 1 at 2.26 and 2 at 2.29 Å), 5 Ni (1 at 2.48, 2 at 2.62 and 2 at 2.86 Å) and 3 Hf (1 at 2.75 and 2 at 2.80 Å) [NiP₄ tetrahedron]", "Ni4": "4 P (1 at 2.29, 1 at 2.37 and 2 at 2.58 Å), 7 Ni at 2.73 to 2.95 Å and 4 Hf (2 at 2.94, 1 at 3.24 and 1 at 3.32 Å)", "Ni5": "4 P (2 at 2.29, 1 at 2.38 and 1 at 2.39 Å), 3 Ni (2 at 2.70 and 1 at 2.73 Å) and 5 Hf (1 at 2.77, 2 at 2.78 and 2 at 2.87 Å) [NiP₄ tetrahedron, angles 102 to 117°]", "P1": "6 Ni at 2.20 to 2.58 Å and 3 Hf (1 at 2.51 and 2 at 2.70 Å)", "P2": "7 Ni (2 at 2.26, 2 at 2.28 and 3 at 2.29 Å) and 2 Hf at 2.76 Å", "P3": "5 Ni at 2.22 to 2.39 Å and 4 Hf (2 at 2.62 and 2 at 2.76 Å)"}, "lowest_mixture_of_other_formulas": [{"formula": "Hf3Ni7P4", "space_group": "C2/m", "share_of_atoms": 0.56, "formation_energy_eV_per_atom": -0.933, "structure_is_from": "Alexandria"}, {"formula": "HfNi4P2", "space_group": "P4_2/mnm", "share_of_atoms": 0.28, "formation_energy_eV_per_atom": -0.801, "structure_is_from": "the Materials Project"}, {"formula": "Hf2Ni3P3", "space_group": "Pnma", "share_of_atoms": 0.16, "formation_energy_eV_per_atom": -1.064, "structure_is_from": "the Materials Project"}], "energy_above_that_mixture_meV_per_atom": 79}, "notes_on_the_results": {"notes": ["Through its 5 P, Hf1 shares edges with 4 Hf and 8 Ni, and corners with 6 Hf (Hf–P–Hf 134 to 136°) and 10 Ni. Through its 4 P, Hf2 shares edges with 2 Hf and 6 Ni, and corners with 2 Hf (Hf–P–Hf 136°) and 14 Ni. Through its 3 to 4 P, each Ni shares edges with 1 to 5 Hf and 2 to 5 Ni, and corners with 3 to 7 Hf and 9 to 14 Ni (Ni–P–Ni 80 to 157°).", "No lower state came from starting with parallel or opposed spins."]}, "run_times": {"relaxation_and_ground_state": ["The learned potential PET-OMat, first guess at the structure, which DFT may not use (20 atoms): 11 s on 4 vCPUs (Intel Xeon).", "r²SCAN single point, 2 runs (20 atoms): 56 s (120 k-points, light settings) and 1.7 min (40 k-points, spin-polarised) on 4 vCPUs (Intel Xeon).", "r²SCAN single point, 9 runs: from 16 s (20 atoms, 120 k-points, spin-polarised, light settings) to 64 s (40 atoms, 60 k-points, spin-polarised, light settings) on 16 vCPUs, summing to 5.6 min.", "r²SCAN relaxation (20 atoms, 144 k-points, 7 steps): 29 s on 16 vCPUs (AMD EPYC).", "r²SCAN single point with band energies (20 atoms, 240 k-points, bands at 186 k-points): 40 s on 16 vCPUs (AMD EPYC).", "r²SCAN single point with density of states (20 atoms, 100 k-points, 800-point k-mesh for the density of states): 23 s on 16 vCPUs (AMD EPYC).", "r²SCAN+SOC single point with density of states (20 atoms, 100 k-points, 800-point k-mesh for the density of states): 1.8 min on 16 vCPUs (AMD EPYC).", "Together these used 2.6 vCPU-hours."]}}